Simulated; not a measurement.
{"formula": "BiSBr", "space_group": "Pnma", "property": "an insulator's optical gap, which is its quasiparticle gap less the exciton's binding", "method": {"name": "G₀W₀ with the Wannier–Mott model, starting from the crystal as relaxed in r²SCAN+rVV10", "program": "dft", "as_run": ["Optical gap by G₀W₀, with the Wannier–Mott model in place of the Bethe–Salpeter equation, in the DFT code, from r²SCAN's states on its structure from r²SCAN+rVV10. Spin–orbit coupling, phonons and the ions' screening are left out."], "by_quantity": ["optical gap: G₀W₀ and the Wannier–Mott model, for the lowest exciton, which may be dark or indirect; estimated for the indirect exciton, with the direct one at 2.94 eV, and with the binding by the Wannier–Mott model"], "in_general": "The lowest singlet exciton's binding energy is taken off G₀W₀'s gap from r²SCAN, which copper can make 1 eV too low. Spin–orbit coupling, phonons and the ions' screening are left out. The result missed 45 measured optical gaps above 3 eV by 0.4 eV on average, against HSE06's 0.8. It was 0.3 eV too high in d⁰ and f⁰ oxides under 5 eV, probably partly because our basis is incomplete, and averaged 0.3 too low above 5 eV. The DFT code calculates the quasiparticle levels and solves the equation. Our own scripts extrapolate both in k-points and basis, subtract the binding from the gap, and use the Wannier–Mott formula for an exciton that is too wide.", "caveats": ["No parameter was fitted to measurement, but r²SCAN is G₀W₀'s usual start here because it came nearest to measured gaps in tests, which may have included this crystal."]}, "notes": ["Optical gap by G₀W₀, with the Wannier–Mott model in place of the Bethe–Salpeter equation, in the DFT code, from r²SCAN's states on its structure from r²SCAN+rVV10. Spin–orbit coupling, phonons and the ions' screening are left out."], "caution": "Some of these results are doubtful; see the notes after them.", "structure": {"cell": {"a": 8.23, "b": 4.06, "c": 9.821}, "sites": [["Bi", "4c", 0.1366, 0.25, 0.132], ["S", "4c", 0.3344, 0.25, 0.4483], ["Br", "4c", 0.0106, 0.25, 0.6742]], "relaxed_in": "r²SCAN+rVV10", "starting_structure": "a calculated one from the Materials Project"}, "values": {"optical_gap_by_G₀W₀_and_the_Wannier–Mott_model_in_eV": "2.8 (estimated for the indirect exciton, with the direct one at 2.94 eV, and with the binding by the Wannier–Mott model)", "energy_of_the_lowest_direct_exciton_by_G₀W₀_and_the_Wannier–Mott_model_in_eV": 2.94, "excess_of_the_least_direct_gap_over_the_band_gap_by_G₀W₀_before_the_exciton_in_eV": 0.14, "binding_energy_of_the_exciton_that_the_optical_gap_counts_in_eV": "0.08 (by the Wannier–Mott model)", "band_gap_by_G₀W₀_before_the_exciton_in_eV": 2.88, "is_found_to_have_a_dark_or_weak_lowest_exciton_with_no_bright_line_within_0.4_eV_(counted_as_no_if_its_brightness_isn't_calculated)": false}, "notes_on_the_results": {"notes": ["Band gap by G₀W₀: 2.88 eV, indirect, from a point near k = (0, 0.19, 0) to a point near k = (0.25, 0, 0.33). The least direct gap is 3.02 eV, at a point near k = (0.2, 0, 0.31). Here k is in the reciprocal axes of the conventional cell.", "The exciton is too wide for the equation's k-meshes, so its binding there isn't settled. The Wannier–Mott model stands in, with r²SCAN's masses and an electronic permittivity of 7.51 by perturbation theory. It gives a binding energy of 0.08 eV. The exciton's brightness isn't calculated.", "Optical gap: 2.80 eV, with a numerical error of about 0.07 eV. That is an estimate of the indirect exciton's energy. Only the direct exciton is calculated, which lies at 2.94 eV, and the indirect one is taken to be bound as strongly. Light makes an indirect exciton only with a phonon, so absorption begins weakly.", "Spin–orbit coupling narrows r²SCAN's gap by 0.62 eV, which isn't included."], "on_the_method": {"caveats": ["The exciton is too wide for the equation's k-meshes, so its binding there isn't settled. The Wannier–Mott model stands in, with r²SCAN's masses and an electronic permittivity of 7.51 by perturbation theory. It gives a binding energy of 0.08 eV.", "Optical gap: 2.80 eV, with a numerical error of about 0.07 eV. That is an estimate of the indirect exciton's energy."], "uncertainty_of_the_calculation": {"optical gap": "0.07 eV"}}}, "run_times": {"this_calculation": ["G₀W₀@r²SCAN quasiparticle energies with their ground state, 4 runs (12 atoms): from 88 s (2 k-points, 801 bands, 100 eV screening cutoff) to 4.8 min (2 k-points, 1,671 bands, 165 eV screening cutoff) on 4 vCPUs, summing to 13 min.", "G₀W₀@r²SCAN quasiparticle energies with their ground state, 2 runs (12 atoms): 3.9 min (20 k-points, 801 bands, 100 eV screening cutoff) and 7.2 min (2 k-points, 3,216 bands, 260 eV screening cutoff) on 16 vCPUs (AMD EPYC).", "r²SCAN+rVV10 single point with band energies (12 atoms, 36 k-points, bands at 8 k-points): 15 s on 4 vCPUs (Intel Xeon).", "r²SCAN single point, 2 runs (12 atoms): 8 s (36 k-points) and 16 s (126 k-points) on 4 vCPUs (Intel Xeon).", "r²SCAN single point with band energies, 2 runs (12 atoms): 6 s (36 k-points, bands at 69 k-points) and 6 s (126 k-points, bands at 53 k-points) on 16 vCPUs (AMD EPYC).", "r²SCAN single point with band energies, 5 runs (12 atoms): from 10 s (36 k-points, bands at 3 k-points) to 23 s (126 k-points, bands at 15 k-points) on 4 vCPUs (Intel Xeon), summing to 81 s.", "r²SCAN DFPT permittivity and Born charges with their ground state (12 atoms, 72 k-points, 96-point k-mesh for the field's response in a reduced basis, 320-point k-mesh for the sum of the electric susceptibility): 5.5 min on 16 vCPUs (AMD EPYC).", "BSE@r²SCAN singlet and triplet excitons with their ground state and RPA screening, 4 runs (12 atoms, 12 valence and 6 conduction bands, 264 empty bands in the screening, 50 eV screening cutoff): from 29 s (20 k-points) to 3.1 min (108 k-points) on 16 vCPUs (AMD EPYC), summing to 5.1 min.", "r²SCAN+SOC single point with band energies (12 atoms, 36 k-points, with a search for the band edges over many further k-points): 3.6 min on 16 vCPUs (AMD EPYC).", "Together these used 7.8 vCPU-hours."]}}